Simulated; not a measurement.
{"formula": "DyMnB4", "space_group": "Pbam", "property": "surface energy and work function", "of": {"face": "(1 0 0)", "terminations": ["B (out of DyMnB), with B at 0.47 Å, DyMn (out of DyMnB) at 1.38 Å, B at 1.49 Å, B at 2.01 Å, B at 2.29 Å, B at 2.82 Å, DyMnB at 2.94 Å, B at 3.43 Å, B at 3.84 Å, DyMnB at 4.34 Å and B at 4.46 Å beneath it as cut", "B (out of DyMnB), with B at 0.46 Å, DyMn (out of DyMnB) at 1.38 Å, B at 1.49 Å, B at 2.01 Å, B at 2.29 Å, B at 2.82 Å, DyMnB at 2.94 Å, B at 3.43 Å, B at 3.84 Å, DyMnB at 4.33 Å and B at 4.45 Å beneath it as cut"]}, "method": {"name": "r²SCAN on a slab", "program": "our DFT code", "known_error": "In our r²SCAN tests on four faces of Fe and Ni, work functions were 0.25 to 1.0 eV too low, and Fe's mean surface energy matched measurement; other magnets' are untested."}, "notes": ["The slab was started in the crystal's magnetic order, and no other was tried at the face.", "The surface stress is rough: in our test on one face of a metal, it went from 0.8 to 1.9 N/m with the mesh and the thickness.", "The moments are sizes, for each element's outermost atoms, however deep those lie. Each is within a sphere whose radius is about 0.4 of its atom's shortest bond, so a change in that bond at the face changes the value by that alone.", "The cut isn't flat, but goes round some atoms.", "The cut breaks 51.1 Dy–B (2.59 to 2.72 Å), 15.3 Dy–Mn (3.02 to 3.09 Å), 10.2 B–B (1.79 to 1.83 Å) and 2.6 Dy–Dy (3.74 Å) bonds per nm², for the two new faces together.", "The slab's two sides differ, so its energy and stress are their means, and any pair of numbers is in the order of the terminations.", "The slab is bare and stoichiometric. A learned potential (PET-OMat) chose its cut and starting positions, from which r²SCAN relaxed it, with its middle held. A reconstruction may have been missed, and no other thickness was tried.", "The remaining notes are on the crystal's structure and ground state.", "Dy is calculated as trivalent, with its 4f electrons held in the core, so their moment and levels are left out. Its PAW file is pslibrary's, regenerated with an added f projector that was set by agreement with VASP.", "r²SCAN can give a metal moments that are too large, or that the real one lacks, and can choose the wrong order."], "structure": {"cell": {"a": 5.936, "b": 11.504, "c": 3.4}, "sites": [["Dy", "4g", 0.127, 0.1507, 0], ["Mn", "4g", 0.1328, 0.4138, 0], ["B", "4h", 0.0236, 0.691, 0.5], ["B", "4h", 0.1123, 0.5466, 0.5], ["B", "4h", 0.1373, 0.9677, 0.5], ["B", "4h", 0.2157, 0.8149, 0.5]], "relaxed_in": "r²SCAN", "starting_structure": "a calculated one from the Materials Project", "slab": {"atoms": 96, "thickness_A": 11.9, "surface_cell": {"a": 3.4, "b": 23.01, "gamma": 90.0}}}, "values": {"mean_surface_energy_J_per_m2": 3.04, "work_function_eV": [4.36, 4.36], "mean_tensile_surface_stress_averaged_over_directions_N_per_m": 1.5, "outer_atoms_move_out_from_slab_middle_A": [{"B": -0.33}, {"B": -0.32}], "moment_within_spheres_of_topmost_atoms_μB": [{"Mn": 1.82}, {"Mn": 1.57}], "their_moment_within_spheres_in_the_crystal_μB": [{"Mn": 2.2}, {"Mn": 2.12}]}, "ground_state": {"method": "r²SCAN", "program": "our DFT code", "energy_above_hull_meV_per_atom": 0, "magnetic_order_without_4f_moments": "antiferromagnetic"}, "run_times": {"this_property": ["The learned potential PET-OMat, first guess at the structure, which DFT may not use (48 atoms): 17 s on 4 vCPUs (Intel Xeon).", "The learned potential PET-OMat, screening and relaxations of candidate slabs, 5 runs: from 81 s (at most 96 atoms, 1 face) to 6.6 min (at most 200 atoms, 8 faces) on 16 vCPUs, summing to 15 min.", "Our DFT code, r²SCAN relaxation in a fixed cell, 3 runs (spin-polarised, cell with vacuum): from 1.9 min (48 atoms, 44 k-points, 6 steps) to 4.6 min (96 atoms, 22 k-points, 5 steps) on 16 vCPUs (Intel Xeon), summing to 9.1 min.", "Our DFT code, r²SCAN single point, 6 runs (spin-polarised): from 86 s (48 atoms, 480 k-points) to 7.1 min (96 atoms, 48 k-points, cell with vacuum) on 16 vCPUs, summing to 17 min.", "Together these used 11 vCPU-hours.", "These runs were for 3 cuts of its faces together."]}}